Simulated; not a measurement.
{"formula": "Ag2Mo2O7", "space_group": "P-1", "property": "refractive index and optical absorption", "method": {"name": "r²SCAN by independent particles, moved to HSE06's gap, without excitons, local fields, phonons or spin–orbit coupling", "program": "dft", "known_error": "In our tests on 54 crystals with direct gaps over 1.2 eV, it missed the refractive index measured below the gap by 3% on average, while Abbe numbers were about a quarter too high, and absorption near the edge was often only half the measured."}, "notes": ["The onsets share the error of HSE06's gap. In our tests on 25 oxides of early transition metals to which it gave 2 to 4 eV, HSE06 missed the measured gap, mostly an edge of absorption, by 0.4 eV on average, and was usually too wide.", "Coordinates of k are in the reciprocal axes of the conventional cell.", "The remaining notes are on the crystal's structure and ground state.", "A crystal with this formula and space group has been made, but this one began from another, predicted structure, and needn't have the same arrangement of atoms.", "r²SCAN puts Cu's and Ag's filled d levels too high, so such a compound's gap is typically 0.8 to 1.5 eV too narrow, and can close."], "caution": "The crystal's structure or ground state is in some doubt; see the notes after the results.", "structure": {"cell": {"a": 6.016, "b": 7.688, "c": 7.332, "alpha": 117.72, "beta": 94.44, "gamma": 93.9}, "sites": [["Ag", "2i", 0.093, 0.1997, 0.1991], ["Ag", "2i", 0.3735, 0.9943, 0.7866], ["Mo", "2i", 0.1076, 0.731, 0.2362], ["Mo", "2i", 0.3607, 0.5126, 0.7965], ["O", "2i", 0.0642, 0.5806, 0.8801], ["O", "2i", 0.1913, 0.2478, 0.7846], ["O", "2i", 0.2166, 0.95, 0.2385], ["O", "2i", 0.1646, 0.771, 0.4887], ["O", "2i", 0.312, 0.4059, 0.5332], ["O", "2i", 0.38, 0.5897, 0.1437], ["O", "2i", 0.4838, 0.7551, 0.8736]], "relaxed_in": "r²SCAN", "starting_structure": "a calculated one from the Alexandria database"}, "values": {"refractive_index_at_long_wavelengths": 2.38, "electronic_permittivity": 5.65, "refractive_index_at_589_nm": 2.54, "refractive_index_at_589_nm_by_polarisation": {"at 40° from c": 2.4, "at 35° from a": 2.57, "at 8° from b": 2.63}, "birefringence_at_long_wavelengths": 0.164, "birefringence_at_589_nm": 0.237, "abbe_number": 9.2, "onset_of_direct_absorption_at_1_per_μm_eV": 2.83, "onset_above_band_gap_eV": 0.06, "onset_of_direct_absorption_at_10_per_μm_eV": 3.06, "direct_absorption_at_589_nm_per_μm": 0, "efficiency_of_an_ideal_solar_cell_0.5_μm_thick_by_direct_absorption_percent": 6.4}, "ground_state": {"method": "r²SCAN", "program": "dft", "energy_above_hull_meV_per_atom": 0, "magnetic_order": "none"}, "notes_on_the_results": {"notes": ["Every transition is moved up by 1.03 eV, which makes the least direct gap 2.83 eV, as in HSE06. The band gap in HSE06 is 2.77 eV, and without phonons nothing is absorbed between the two.", "The transition across r²SCAN's least direct gap, at a point near k = (0.41, 0.43, −0.23), is weak: its Kane energy 2|p|²/m is 0.12 eV, as a mean over polarisations. No transition at that point up to 3.0 eV higher has a mean Kane energy of 1 eV.", "Some polarisation reaches 1 per μm at 2.83 eV, and at 3.00 eV all of them do, a spread of 0.17 eV. The first polarisation lies at 36° from b and the last at 33° from c, 84° apart.", "Up to 10 eV, the mean ε₂, smoothed by 0.1 eV, has a peak of 5.8 at 4.9 eV.", "Sunlight (AM1.5G) offers 3.4 mA/cm² above the band gap of 2.77 eV, of which a film 500 nm thick on a mirror, with no reflection at its front, absorbs 2.8 by direct transitions. With only the radiative loss of a perfect absorber with that gap, a film's efficiency would be 6.4%.", "The remaining notes are on the crystal's structure and ground state.", "The crystal's relaxation moved far from the starting structure."]}, "run_times": {"this_property": ["HSE06 single point with band energies (22 atoms, 36 k-points, bands at 11 k-points): 38 s on 16 vCPUs (AMD EPYC).", "r²SCAN single point with independent-particle optics (22 atoms, 60 k-points, 193 bands, k·p interpolation between the k-points): 53 s on 16 vCPUs (AMD EPYC).", "r²SCAN single point with independent-particle optics (22 atoms, 60 k-points, 1 k-point for the optics, 52 empty bands): 20 s on 16 vCPUs (AMD EPYC).", "Together these used 30 vCPU-minutes."]}}